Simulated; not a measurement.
{"formula": "MgNi3B2", "space_group": "P6_422", "property": "dilute substitutional solute", "of": {"solute": "Al"}, "method": {"name": "r²SCAN supercell, relaxed in a fixed cell and corrected for its strain", "program": "dft", "known_error": "In pure non-magnetic metals, plain r²SCAN missed 22 measured heats of solution by 0.13 eV on average and up to 0.5, 32 changes of volume by 0.6 Å³ and up to 3.8, with transition metals' the worst, and 18 bindings with a vacancy by 0.07 eV and up to 0.2, and all three heats at saturation were 0.3 to 0.7 eV too high; no compound was checked."}, "notes": ["One atom of Al took the place of one of Mg or Ni or B in a supercell of 72 atoms that repeats every 9.7 Å, and the atoms were relaxed in the fixed cell. Each of four unlike sites was calculated.", "An element's sites are numbered in the order in which the structure lists them."], "structure": {"cell": {"a": 4.843, "c": 8.693}, "sites": [["Mg", "3a", 0, 0, 0], ["Ni", "3d", 0.5, 0, 0.5], ["Ni", "6f", 0.5, 0, 0.2076], ["B", "6i", 0.3868, 0.7736, 0]], "relaxed_in": "r²SCAN", "starting_structure": "a calculated one from the Materials Project"}, "values": {"replaces": "Mg", "heat_of_solution_from_its_element_eV": -0.68, "chemical_potential_of_the_replaced_atom_for_that_heat_from_its_element_eV": -0.94, "heat_of_solution_at_saturation_eV": 0.29, "change_of_volume_Å3_per_solute_atom": -1.7}, "ground_state": {"method": "r²SCAN", "program": "dft", "energy_above_hull_meV_per_atom": 0, "magnetic_order": "none"}, "notes_on_the_results": {"notes": ["Its heat of solution on Mg is −0.68 eV, counted from fcc Al (space group Fm-3m), so dissolving it gives off heat. That is for the growth of the host that favours the solute most, with a chemical potential, counted from the element at 0 K, of −0.94 eV for Mg, in equilibrium with solid Ni₄B₃ from the Materials Project and solid Ni₂B from the Materials Project. The heat would be −0.13 eV on Ni1, 0.81 eV on B and 0.84 eV on Ni2, in the growth that favours each. So those differences needn't be site preferences. The Al prefers the site of Mg to that of Ni1 by 0.85 eV where the host is grown poorest in Mg, the site of Ni1 to that of Mg by 0.39 eV where it is poorest in Ni, and the site of Mg to that of Ni1 by 0.45 eV where it is poorest in B. At saturation the heat on Mg is 0.29 eV, with chemical potentials, counted from the elements at 0 K, of −0.89 eV for Al and −0.86 eV for Mg, in equilibrium with solid NiAl from the Materials Project, solid MgB₇ from the Materials Project and solid Ni₁₂AlB₈ from the Materials Project. The higher the heat at saturation, the less dissolves.", "With the Al on Mg, relaxing moves the nearest atoms: 4 B by 0.02 Å outwards; 12 Ni by 0.03 Å inwards on average; 2 Mg by 0.03 Å inwards. The Al stays on the site, and as nearest neighbours has 12 Ni at 2.59 to 3.04 Å, 4 B at 2.62 Å and 2 Mg at 2.87 Å. By the cell's stress and the host's bulk modulus, each atom of Al would shrink the crystal by 1.7 Å³, or 18% of a mean atom's volume. This state has no moments, and no run started with one on the solute.", "On Ni1 the Al would change the volume by +4.3 Å³, and has 4 B at 2.33 Å and 6 Ni at 2.41 to 2.52 Å. On B it would change the volume by +13.1 Å³, and has 1 B at 2.13 Å and 6 Ni at 2.16 to 2.30 Å. On Ni2 it would change the volume by +5.2 Å³, and has 4 B at 2.13 Å and 5 Ni at 2.41 to 2.50 Å.", "No site between the atoms was calculated. Each cell was relaxed again after the Al had been pushed 0.3 Å off its place, so that no symmetry could hold it. That gained no more than 0.02 eV. A lower form may still have been missed. Zero-point motion and the entropy of vibrations are left out."]}, "run_times": {"this_property": ["Choice of a supercell: 3 s on 16 vCPUs (AMD EPYC).", "r²SCAN single point, 11 runs: from 24 s (18 atoms, 768 k-points) to 3.1 min (72 atoms, 192 k-points) on 16 vCPUs (AMD EPYC), summing to 17 min.", "r²SCAN relaxation in a fixed cell, 12 runs (72 atoms, 3×3×3 k-mesh): from 37 s (4 steps) to 1.7 min (5 steps) on 16 vCPUs (AMD EPYC), summing to 13 min.", "Together these used 7.9 vCPU-hours.", "Its runs, timed or not, include those on the perfect crystal, but not any shared ones behind its elements' energies and its competing phases."]}}